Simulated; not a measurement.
{"title": "On bare monoclinic HfO₂(-111), NbF₅ hands one F to one Hf atom, while the rest of it bonds to an O atom", "sort": "barrier of a ligand's transfer to an oxide", "process": "A model of a step in thermal atomic layer etching. Materials and reagents are varied systematically, so this pair needn't be a known or workable etch.", "equation": "O* + NbF₅ → O–NbF₄* + F*", "notation": "A star marks what is bound to the surface. Each gas is the one written molecule, though some would condense or form dimers, as those of Al and Ga do strongly.", "surface": "bare monoclinic HfO₂(-111). The reacting atom is one of the top Hf atoms, chosen for its low coordination. It starts with 6 O as neighbours. Only paths that hand the ligand to that atom were searched.", "series": [{"series": "On oxides, NbF₅ hands one F to a metal atom, while the rest of it bonds to an O atom", "what_changes": "the surface", "here": "bare monoclinic HfO₂(-111)"}, {"series": "On bare monoclinic HfO₂(-111), a reagent hands one F to one Hf atom, while the rest of it bonds to an O atom", "what_changes": "the reagent", "here": "NbF₅"}, {"series": "On bare monoclinic HfO₂(-111), MF₅ hands one F to one Hf atom, while the rest of it bonds to an O atom", "what_changes": "the central atom M", "here": "Nb"}], "method": {"slab": "The slab was cut from the bulk crystal, with 3 trilayers, of which the lowest is held. Its back is bare and relaxed. For this record DFT relaxed all but the 36 held atoms of the slab's 108 (Hf₃₆O₇₂), in a periodic cell of 11.87 by 12.09 Å at 114° (1.31 nm²) that is 25 Å high.", "dft": "Plane-wave PAW DFT, with a cutoff of 570 eV (around which the plane waves fade out), the Γ point alone, Gaussian smearing of 0.02 eV and a dipole correction. Each gas is one molecule in a box, at the same cutoff. Structures were converged on r²SCAN+rVV10's own forces, to 0.03 eV/Å unless a doubt says otherwise, by our optimiser, in which a learned potential only chooses the next point. Each energy is then a single point with a search for lower electronic states, magnetic ones included. The values in HSE06-D3(BJ), rev-vdW-DF2, RPBE and ωB97M-V are such single points on r²SCAN+rVV10's structures, and not those methods' own minima or saddles. RPBE has no dispersion term, so can put a state that dispersion binds, as it does a large adsorbed molecule, far too high.", "search": "Paths were searched with the potential PET-MAD (PET-MAD-S 1.6, learned from r²SCAN without spin), with D3(BJ) added. From 40 choices of reacting atoms it relaxed 224 poses with the bonds half made, tried to climb from 33 of them to saddles, and drove the bonds from 20 other starts, and found 45 paths, repeats included. The choices were of these sorts: Nb goes to a bridging O of the same Hf atom; Nb goes to a bridging O that isn't bonded to that Hf atom. 7 of the lowest paths were then tried in DFT. The record gives one that runs downhill from the gas if there is one, and otherwise the lowest, preferring those without side reactions. Each saddle has a negative curvature in DFT, and was followed down on both sides. A lower path, or another reaction altogether, may exist. Any barrier between the gas and the path's start wasn't searched for in DFT.", "zero_point_terms": "They are harmonic, from the vibrations of 14 atoms at and around the reacting bonds, with all the others held.", "warnings": "The optimiser's points go through the program's interface for dynamics, which can warn of a trajectory's energy whenever the search jumps to an unrelated structure. A real change of electronic state at a given structure shows against its single point, and is then listed as a doubt."}, "known_errors": ["This sort of step hasn't been checked against measurements on surfaces.", "A search with twice the effort and another seed led DFT to a highest saddle or a product over 0.1 eV lower in 8 of 28 repeated cases (by up to 1.19 eV), and to another sort of outcome in 3. On bare oxides alone, it found a lower one in 4 of 7. A finer k-mesh changed 14 cases' energies by 0.003 eV on average (0.4% of their mean size), and by at most 0.01.", "Molecules and crystals passed our check of the changes between like cases, against measured or tabulated enthalpies, which include the vibrations that these energies lack. r²SCAN+rVV10's mean errors, with their shares of the enthalpies' mean size, were 0.17 eV (5%) for 19 sublimations of halides, 0.10 eV (9%) for 13 gaseous dimers and adducts, 0.31 eV (33%) for 9 gas reactions that each exchange two to four F for Cl (half of it from InF₃ alone) and 0.33 eV (35%) for 4 reactions that form gaseous acetylacetonates. In the first two groups its values mostly lie above the enthalpies. On r²SCAN+rVV10's structures the four shares were 4, 8, 50 and 52% in HSE06-D3(BJ); 11, 10, 39 and 46% in rev-vdW-DF2; 43, 42, 41 and 53% in RPBE; 4, 5, 35 and 24% in ωB97M-V.", "Energies are electronic ones, extrapolated to no smearing, with no zero-point, thermal or entropy terms and no spin–orbit coupling. They hold for this slab and coverage, and the slab's size wasn't varied for this case.", "Products in which the halogen has also taken the site of one of the surface's O weren't sought, so the series leave out the few that turned up. "], "reacting_bonds": {"site_and_mechanism": "Nb goes to a bridging O of the same Hf atom", "bonds_to_form": ["F113–Hf99", "Nb109–O106"], "bonds_to_break": ["Nb109–F113"], "bonds_free_to_break_or_stay": ["O106–Hf99"]}, "outcome": "One saddle was found on the path.", "values": [{"quantity": "barrier", "definition": "The energy of the saddle less that of the path's start.", "eV": {"r²SCAN+rVV10": 0.45, "HSE06-D3(BJ)": 0.46, "rev-vdW-DF2": 0.45, "RPBE": 0.45, "ωB97M-V": 0.49}, "agreement": "The slab's 4 methods with dispersion span 0.04 eV, or 9% of r²SCAN+rVV10's value.", "zero_point_term_to_add_eV": {"r²SCAN+rVV10": 0.0}}, {"quantity": "saddle's energy from the gas", "definition": "The energy of the saddle less that of the reactants apart. It's negative where the saddle lies below the gas's level.", "eV": {"r²SCAN+rVV10": -3.05, "HSE06-D3(BJ)": -3.04, "rev-vdW-DF2": -2.5, "RPBE": -1.27, "ωB97M-V": -3.09}, "agreement": "The slab's 4 methods with dispersion agree on the sign, and span 0.59 eV, or 19% of r²SCAN+rVV10's value. RPBE, without dispersion, has the same sign as r²SCAN+rVV10.", "zero_point_term_to_add_eV": {"r²SCAN+rVV10": 0.04}}, {"quantity": "reverse barrier", "definition": "The energy of the saddle less that of the path's end.", "eV": {"r²SCAN+rVV10": 0.41, "HSE06-D3(BJ)": 0.39, "rev-vdW-DF2": 0.33, "RPBE": 0.11, "ωB97M-V": 0.4}, "agreement": "The slab's 4 methods with dispersion span 0.08 eV, or 20% of r²SCAN+rVV10's value.", "zero_point_term_to_add_eV": {"r²SCAN+rVV10": -0.01}}, {"quantity": "adsorption energy", "definition": "The energy of the path's start less that of the reactants apart. It's negative where the gas binds. That state is a chemically bound adduct, with Nb109–O106 formed. Only places near the reacting sites were searched.", "eV": {"r²SCAN+rVV10": -3.5, "HSE06-D3(BJ)": -3.5, "rev-vdW-DF2": -2.95, "RPBE": -1.73, "ωB97M-V": -3.58}, "agreement": "The slab's 4 methods with dispersion agree on the sign, and span 0.63 eV, or 18% of r²SCAN+rVV10's value. RPBE, without dispersion, has the same sign as r²SCAN+rVV10.", "zero_point_term_to_add_eV": {"r²SCAN+rVV10": 0.04}}, {"quantity": "reaction energy", "definition": "The energy of the path's end less that of the reactants apart. It's negative where the step releases energy. The product is the minimum in which this path ends, and may not be the lowest.", "eV": {"r²SCAN+rVV10": -3.46, "HSE06-D3(BJ)": -3.43, "rev-vdW-DF2": -2.83, "RPBE": -1.38, "ωB97M-V": -3.49}, "agreement": "The slab's 4 methods with dispersion agree on the sign, and span 0.66 eV, or 19% of r²SCAN+rVV10's value. RPBE, without dispersion, has the same sign as r²SCAN+rVV10.", "zero_point_term_to_add_eV": {"r²SCAN+rVV10": 0.05}}, {"quantity": "reaction energy to the lowest product found", "definition": "The same equation's energy, to the lowest product of a separate search over sites and conformers, which a learned potential proposed and DFT relaxed. No path to that product was calculated. This case's series take this value. Its route or site: Nb goes to a bridging O of the same Hf atom. In it O96 is bonded to Nb109, Hf88, Hf99 and Hf93; Hf99 is bonded to O78, O75, O105, O102, O106, O96 and F112; Nb109 is bonded to O106, F110, F114, O96, F113 and F111; F112 is bonded to Hf89, Hf99 and Hf84.", "eV": {"r²SCAN+rVV10": -3.91, "HSE06-D3(BJ)": -3.8, "rev-vdW-DF2": -3.2, "RPBE": -1.66, "ωB97M-V": -3.95}, "agreement": "The slab's 4 methods with dispersion agree on the sign, and span 0.75 eV, or 19% of r²SCAN+rVV10's value. RPBE, without dispersion, has the same sign as r²SCAN+rVV10."}], "rate_constants": {"about": "log₁₀ of rates in s⁻¹ over one saddle at one site, by harmonic transition-state theory. Each takes its method's energies, and r²SCAN+rVV10's quantum vibrations of the atoms that the zero-point terms cover, with those under 50 cm⁻¹ raised to that. The spread is that of the methods with dispersion. It isn't the whole error, since tunnelling, other paths, anharmonic motion and the other atoms' entropy are left out. None is given where a barrier is too low for the theory, or from a molecule that the method binds by under 3kT. They haven't been checked against measurements, and aren't rates of growth or etching.", "tables": [{"of": "From the path's start over the saddle. The molecule can desorb instead, so this doesn't rank gases by how readily they react.", "rates": [{"celsius": 150, "log10_per_second": {"r²SCAN+rVV10": 7.0, "HSE06-D3(BJ)": 6.9, "rev-vdW-DF2": 7.1, "RPBE": 7.0, "ωB97M-V": 6.6}, "spread_in_decades": 0.5}, {"celsius": 250, "log10_per_second": {"r²SCAN+rVV10": 8.0, "HSE06-D3(BJ)": 8.0, "rev-vdW-DF2": 8.1, "RPBE": 8.0, "ωB97M-V": 7.7}, "spread_in_decades": 0.4}, {"celsius": 350, "log10_per_second": {"r²SCAN+rVV10": 8.7, "HSE06-D3(BJ)": 8.7, "rev-vdW-DF2": 8.8, "RPBE": 8.7, "ωB97M-V": 8.5}, "spread_in_decades": 0.3}]}, {"of": "Backwards from the path's end over the saddle.", "rates": [{"celsius": 150, "log10_per_second": {"r²SCAN+rVV10": 8.1, "HSE06-D3(BJ)": 8.3, "rev-vdW-DF2": 9.0, "RPBE": 11.7, "ωB97M-V": 8.2}, "spread_in_decades": 0.9}, {"celsius": 250, "log10_per_second": {"r²SCAN+rVV10": 9.0, "HSE06-D3(BJ)": 9.2, "rev-vdW-DF2": 9.8, "RPBE": 11.9, "ωB97M-V": 9.1}, "spread_in_decades": 0.8}, {"celsius": 350, "log10_per_second": {"r²SCAN+rVV10": 9.7, "HSE06-D3(BJ)": 9.8, "rev-vdW-DF2": 10.3, "RPBE": 12.1, "ωB97M-V": 9.8}, "spread_in_decades": 0.6}]}]}, "notes": ["The bond Nb109–O106 is already made at the path's start, so the reagent is chemically bound there, and any barrier to that bond's forming is unknown."], "states": {"about": "All of these are r²SCAN+rVV10's, unless a key names another method. An atom's number is its place in the cell, and a bonded neighbour is any atom within about 1.3 times the sum of the covalent radii, which at a saddle can be a mere contact. Energies count from the surface before the step, with any arriving gas far away. An imaginary wavenumber is from DFT's curvature along a direction that the optimiser's model gave, so its size is a lower limit. A slab's gap and edges are those of the whole thin slab at its k-points, surface states and underside included, so they aren't the material's own. Where a molecule has no bound empty level, its LUMO is a state of its box. The dipole is the whole cell's, and is positive where its positive end is on top.", "in_order": [{"state": "the surface before the step", "is": "a minimum", "lengths_Å": {"O106–Hf99": 1.97}, "bonded_neighbours_Å": {"Hf99": "O106 1.97, O75 1.99, O96 2.11, O78 2.24, O102 2.25, O105 2.26", "O106": "Hf82 1.97, Hf99 1.97"}, "bader_charges_e": {"Hf99": 2.69, "O106": -1.25}, "gap_eV": {"r²SCAN+rVV10": 4.56, "HSE06-D3(BJ)": 5.67}, "band_edges_from_the_vacuum_eV": {"r²SCAN+rVV10": {"highest_filled": -6.86, "lowest_empty": -2.3}, "HSE06-D3(BJ)": {"highest_filled": -7.54, "lowest_empty": -1.87}}, "dipole_e_Å": 0.0}, {"state": "the arriving gas", "is": "a molecule of NbF₅", "lengths_Å": {"Nb109–F113": 1.84}, "bonded_neighbours_Å": {"Nb109": "F113 1.84, F112 1.84, F114 1.84, F111 1.87, F110 1.87", "F113": "Nb109 1.84"}, "bader_charges_e": {"Nb109": 3.08, "F113": -0.6}, "homo_lumo_gap_eV": {"r²SCAN+rVV10": 6.54, "HSE06-D3(BJ)": 8.02}}, {"state": "the path's start", "is": "a minimum", "energy_eV": -3.5, "lengths_Å": {"F113–Hf99": 2.12, "Nb109–O106": 1.87, "Nb109–F113": 2.11, "O106–Hf99": 2.29}, "bonded_neighbours_Å": {"Hf99": "O96 2.04, O75 2.08, O78 2.11, O105 2.20, O102 2.24, O106 2.29, F113 2.12", "O106": "Nb109 1.87, Hf82 2.12, Hf99 2.29", "Nb109": "F111 1.85, F114 1.86, F112 1.86, F110 2.09, F113 2.11, O106 1.87", "F113": "Nb109 2.11, Hf99 2.12"}, "bader_charges_e": {"Hf99": 2.76, "O106": -1.23, "Nb109": 3.06, "F113": -0.74, "sum over the atoms from the gas": -0.32}, "gap_eV": {"r²SCAN+rVV10": 3.26, "HSE06-D3(BJ)": 4.36}, "dipole_e_Å": -0.46, "other_bonds_since_the_reactants": "Hf88–F110 formed"}, {"state": "the saddle", "is": "a saddle", "energy_eV": -3.05, "lengths_Å": {"F113–Hf99": 1.96, "Nb109–O106": 1.8, "Nb109–F113": 2.97, "O106–Hf99": 2.41}, "angles_deg": {"Nb109–F113–Hf99": 98, "O106–Hf99–F113": 69, "F113–Nb109–O106": 57, "Hf99–O106–Nb109": 126}, "imaginary_wavenumber_per_cm": 61, "bonded_neighbours_Å": {"Hf99": "F113 1.96, O96 2.05, O78 2.13, O75 2.14, O105 2.18, O102 2.28, O106 2.41", "O106": "Nb109 1.80, Hf82 2.16, Hf99 2.41", "Nb109": "O106 1.80, F112 1.84, F111 1.85, F114 1.88, F110 2.04", "F113": "Hf99 1.96"}, "bader_charges_e": {"Hf99": 2.76, "O106": -1.15, "Nb109": 3.0, "F113": -0.74, "sum over the atoms from the gas": -0.37}, "gap_eV": {"r²SCAN+rVV10": 2.92, "HSE06-D3(BJ)": 4.03}, "dipole_e_Å": -0.33, "other_bonds_since_the_reactants": "Hf88–F110 formed"}, {"state": "the path's end", "is": "a minimum", "energy_eV": -3.46, "lengths_Å": {"F113–Hf99": 1.92, "Nb109–O106": 1.83, "Nb109–F113": 3.83, "O106–Hf99": 2.42}, "bonded_neighbours_Å": {"Hf99": "F113 1.92, O96 2.06, O78 2.14, O75 2.17, O105 2.18, O102 2.31, O106 2.42", "O106": "Nb109 1.83, Hf82 2.16, Hf99 2.42", "Nb109": "O106 1.83, O103 2.12, F112 1.85, F111 1.87, F114 2.01, F110 2.11", "F113": "Hf99 1.92"}, "bader_charges_e": {"Hf99": 2.77, "O106": -1.15, "Nb109": 2.99, "F113": -0.71, "sum over the atoms from the gas": -0.45}, "gap_eV": {"r²SCAN+rVV10": 3.17, "HSE06-D3(BJ)": 4.25}, "dipole_e_Å": -0.62, "other_bonds_since_the_reactants": "Hf88–F110, Hf91–F114 and O103–Nb109 formed"}]}, "structures": {"about": "Positions in Å of the reacting groups and the atoms that hold them, with the vacuum along +z. The minima and saddles are r²SCAN+rVV10's. The slab is periodic in its plane, so two bonded atoms may be printed a cell apart.", "the path's start": "O75 -0.29 2.53 12.36; O78 -3.02 3.55 12.63; Hf82 1.51 1.68 13.19; Hf88 1.98 5.63 13.45; Hf91 4.49 3.22 13.61; O96 -0.03 5.06 13.51; Hf99 -1.31 3.52 13.88; O102 -2.38 1.57 14.23; O103 3.28 1.64 14.28; O105 -2.38 5.40 14.27; O106 0.60 2.67 14.82; Nb109 0.83 3.42 16.52; F110 1.65 5.05 15.48; F111 0.26 2.00 17.56; F112 0.39 4.79 17.72; F113 -1.18 3.78 15.98; F114 2.61 3.05 16.88", "the saddle": "O75 -0.27 2.52 12.39; O78 -3.04 3.56 12.66; Hf82 1.51 1.66 13.14; Hf88 1.98 5.65 13.42; Hf91 4.48 3.22 13.64; O96 -0.02 5.06 13.57; Hf99 -1.34 3.54 13.94; O102 -2.39 1.53 14.18; O103 3.26 1.61 14.28; O105 -2.38 5.43 14.27; O106 0.72 2.69 14.87; Nb109 1.54 3.28 16.36; F110 1.72 5.13 15.51; F111 1.66 1.67 17.28; F112 0.68 4.15 17.73; F113 -1.38 3.54 15.90; F114 3.42 3.42 16.28", "the path's end": "O75 -0.29 2.53 12.38; O78 -3.04 3.55 12.67; Hf82 1.44 1.67 13.10; Hf88 1.99 5.63 13.44; Hf91 4.52 3.28 13.67; O96 -0.01 5.06 13.63; Hf99 -1.34 3.54 13.99; O102 -2.41 1.50 14.15; O103 3.10 1.68 14.44; O105 -2.38 5.44 14.26; O106 0.69 2.59 14.91; Nb109 2.15 2.76 15.99; F110 1.96 4.77 15.39; F111 2.17 1.10 16.85; F112 1.74 3.49 17.65; F113 -1.61 3.45 15.88; F114 4.05 3.39 15.87"}, "run_times": ["search for a molecule's low forms with the learned potential OrbMol-v2 (6 atoms): 16 s on 8 vCPUs (AMD EPYC).", "search for the step's paths with the learned potential PET-MAD and D3(BJ) (114 atoms): 3,977 s on 16 vCPUs (AMD EPYC).", "r²SCAN+rVV10 relaxation, with the learned potential PET-MAD choosing the steps, 9 runs (108 to 114 atoms): 38 to 139 s each on 16 vCPUs (AMD EPYC, Intel Xeon).", "r²SCAN+rVV10 single point, with a search for lower electronic states, 12 runs (108 to 114 atoms): 92 to 516 s each on 16 vCPUs (AMD EPYC, Intel Xeon).", "r²SCAN+rVV10 relaxation of a molecule in the DFT code, with the learned potential PET-MAD choosing the steps (6 atoms): 18 s on 8 vCPUs (AMD EPYC).", "r²SCAN+rVV10 single point of a molecule in the DFT code, with a search for lower electronic states (6 atoms): 21 s on 8 vCPUs (AMD EPYC).", "r²SCAN+rVV10 search for saddles and their ends in the DFT code, with the learned potential PET-MAD choosing the steps (114 atoms): 1,112 s on 16 vCPUs (AMD EPYC).", "search for the lowest product with the learned potential PET-MAD and D3(BJ) (114 atoms): 498 s on 16 vCPUs (AMD EPYC).", "rev-vdW-DF2 single point, with a search for lower electronic states, 2 runs (108 to 114 atoms): 56 to 99 s each on 16 vCPUs (AMD EPYC).", "RPBE single point, with a search for lower electronic states, 2 runs (108 to 114 atoms): 41 to 82 s each on 16 vCPUs (AMD EPYC).", "HSE06-D3(BJ) single point, with a search for lower electronic states (114 atoms): 1,088 s on 16 vCPUs (Intel Xeon).", "ωB97M-V single point, with a search for lower electronic states (114 atoms): 3,600 s on 16 vCPUs (Intel Xeon).", "rev-vdW-DF2 single point of a molecule in the DFT code, with a search for lower electronic states (6 atoms): 17 s on 8 vCPUs (AMD EPYC).", "RPBE single point of a molecule in the DFT code, with a search for lower electronic states (6 atoms): 10 s on 8 vCPUs (AMD EPYC).", "HSE06-D3(BJ) single point of a molecule in the DFT code, with a search for lower electronic states (6 atoms): 21 s on 8 vCPUs (AMD EPYC).", "ωB97M-V single point of a molecule in the DFT code, with a search for lower electronic states (6 atoms): 43 s on 8 vCPUs (AMD EPYC).", "HSE06-D3(BJ) single point, with a search for lower electronic states (108 atoms): 24 s on one H100.", "ωB97M-V single point, with a search for lower electronic states (108 atoms): 42 s on one H200.", "rev-vdW-DF2 single points on 3 structures in the DFT code, with a search for lower electronic states (114 atoms): 141 s on 16 vCPUs (AMD EPYC).", "RPBE single points on 3 structures in the DFT code, with a search for lower electronic states (114 atoms): 150 s on 16 vCPUs (AMD EPYC).", "HSE06-D3(BJ) single points on 3 structures in the DFT code, with a search for lower electronic states (114 atoms): 76 s on one H200.", "ωB97M-V single points on 3 structures in the DFT code, with a search for lower electronic states (114 atoms): 136 s on one H200.", "r²SCAN+rVV10 force constants by finite differences in the DFT code, 4 runs (108 to 114 atoms): 394 to 1,024 s each on 16 vCPUs (AMD EPYC).", "r²SCAN+rVV10 force constants by finite differences in the DFT code (6 atoms): 108 s on 8 vCPUs (AMD EPYC)."]}